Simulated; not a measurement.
{"formula": "C3H4N4O", "space_group": "P2_1/c", "property": "orbital make-up of the electronic states", "method": {"name": "r²SCAN+rVV10, with Löwdin's projections of the states", "program": "our DFT code", "known_error": "In our tests on 61 crystals, our DFT code and VASP agreed within 0.05 eV on a centre and 1 point on a share nine times in ten, but another choice of orbitals often changes a share by 10 to 60% of itself, and typically moves a centre by 0.1 eV, or by 0.3 for an early metal's d and 0.7 for a metal's p."}, "notes": ["Our DFT code projects the states on free atoms' orbitals, made orthogonal by Löwdin's method, and our own script averages over energy, so counts and shares are approximate.", "A shell's centre is the mean energy of the middle 80% of its filled states, over all its element's atoms, and its marks are the means around their 10% and 90% points. Its count includes its share of the bonds, so a formally empty shell has one too.", "Energies are from the valence-band top, and states are counted down to −12 eV. A shell may have gaps between its marks, so its centre is a mean and needn't be a level. Weight in a distant band can pull a mark far out, and the centre too.", "The shares of the highest filled and the lowest empty state are means over any states that are degenerate with them. Those within 0.3 eV can differ, since a flatter band nearby can outweigh that state.", "The rest of the states lies in shells that aren't named, such as most elements' outer s, or in no orbital, as between the atoms.", "The remaining notes are on the crystal's structure and ground state.", "In a crystal of molecules, the gap in r²SCAN+rVV10 was typically 35 to 45% narrower than by G₀W₀ in our tests."], "caution": "Some of these results are doubtful; see the notes after them.", "structure": {"cell": {"a": 3.484, "b": 17.248, "c": 7.472, "beta": 112.02}, "sites": [["C", "4e", 0.1119, 0.0813, 0.3106], ["C", "4e", 0.1715, 0.6292, 0.348], ["C", "4e", 0.3746, 0.1623, 0.8872], ["H", "4e", 0.181, 0.0157, 0.8328], ["H", "4e", 0.135, 0.1641, 0.7451], ["H", "4e", 0.2444, 0.5328, 0.8825], ["H", "4e", 0.4641, 0.2166, 0.4561], ["O", "4e", 0.3882, 0.1118, 0.4526], ["N", "4e", 0.0502, 0.0055, 0.2869], ["N", "4e", 0.1677, 0.706, 0.3401], ["N", "4e", 0.4506, 0.5996, 0.5141], ["N", "4e", 0.46, 0.7259, 0.51]], "relaxed_in": "r²SCAN+rVV10", "starting_structure": "a measured one from the Crystallography Open Database"}, "values": {"filled_shells": {"C 2p": {"electrons_per_atom": 2.3, "centre_eV": -5.21, "lower_mark_eV": -10.3, "upper_mark_eV": -0.5}, "H 1s": {"electrons_per_atom": 0.6, "centre_eV": -6.99, "lower_mark_eV": -10.4, "upper_mark_eV": -4.1}, "O 2p": {"electrons_per_atom": 4.7, "centre_eV": -2.37, "lower_mark_eV": -6.2, "upper_mark_eV": -0.3}, "N 2p": {"electrons_per_atom": 3.7, "centre_eV": -4.11, "lower_mark_eV": -9.4, "upper_mark_eV": -0.5}}, "shares_within_0.3_eV_of_the_valence_band_top_percent": {"N 2p": 45, "O 2p": 33, "C 2p": 19, "the rest": 3}, "shares_within_0.3_eV_of_the_conduction_band_bottom_percent": {"N 2p": 48, "C 2p": 34, "O 2p": 12, "the rest": 7}, "shares_of_the_highest_filled_state_percent": {"N 2p": 68, "O 2p": 21, "C 2p": 10, "the rest": 2}, "shares_of_the_lowest_empty_state_percent": {"N 2p": 48, "C 2p": 32, "O 2p": 12, "the rest": 8}}, "ground_state": {"method": "r²SCAN+rVV10", "program": "our DFT code", "energy_above_hull_meV_per_atom": 134, "magnetic_order": "none"}, "notes_on_the_results": {"notes": ["What a shell has below the lowest energy that is counted, as in the 2s bands of N, O and F, is left out, so its count can be short. That limit may run through a band here, so the marks and centres of C 2p and H 1s may depend on it.", "The remaining notes are on the crystal's structure and ground state.", "Its volume ends 9% smaller than in the measured structure from which it began. The calculation leaves out thermal and zero-point expansion."]}, "run_times": {"this_property": ["Our DFT code, r²SCAN+rVV10 single point with density of states (48 atoms, 84 k-points, 512-point k-mesh for the density of states): 1.9 min on 16 vCPUs (Intel Xeon)."]}}